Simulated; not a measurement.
{"formula": "C15H10Cl2N4O2", "space_group": "P-1", "property": "refractive index and optical absorption", "method": {"name": "r²SCAN+rVV10 by independent particles, moved to HSE06's gap, without excitons, local fields, phonons or spin–orbit coupling", "program": "dft", "known_error": "In our tests on three crystals of molecules or rare-gas atoms the refractive index was 6 to 9% too high, partly because their relaxed cells are denser than the measured ones."}, "notes": ["Local fields, which are strong in a molecule or a molecular ion, would lower the index most along its bonds, and can halve the birefringence, though they hardly changed a carbonate's.", "The onsets rest on HSE06's gap, which is too narrow in such crystals, and leave out excitons, which lower a real edge and so take back much of that error, or reverse it. In our two tests, that gap lay 0.3 and 0.4 eV above the measured edge of absorption.", "Coordinates of k are in the reciprocal axes of the conventional cell.", "The remaining notes are on the crystal's structure and ground state.", "In a crystal of molecules, the gap in r²SCAN+rVV10 was typically 35 to 45% narrower than by G₀W₀ in our tests."], "structure": {"cell": {"a": 6.793, "b": 7.708, "c": 14.227, "alpha": 101.37, "beta": 101.31, "gamma": 91.09}, "sites": [["C", "2i", 0.042, 0.1622, 0.1164], ["C", "2i", 0.1773, 0.1986, 0.2067], ["C", "2i", 0.1901, 0.2236, 0.3782], ["C", "2i", 0.2107, 0.4065, 0.4056], ["C", "2i", 0.2159, 0.1144, 0.4459], ["C", "2i", 0.2578, 0.4856, 0.505], ["C", "2i", 0.262, 0.1965, 0.544], ["C", "2i", 0.2665, 0.2963, 0.0495], ["C", "2i", 0.2751, 0.683, 0.5362], ["C", "2i", 0.2827, 0.3794, 0.5745], ["C", "2i", 0.3008, 0.7711, 0.209], ["C", "2i", 0.3477, 0.0622, 0.7753], ["C", "2i", 0.352, 0.822, 0.128], ["C", "2i", 0.3987, 0.325, 0.1397], ["C", "2i", 0.4019, 0.1219, 0.6966], ["H", "2i", 0.1021, 0.9089, 0.8925], ["H", "2i", 0.1278, 0.7372, 0.5198], ["H", "2i", 0.189, 0.4886, 0.3512], ["H", "2i", 0.1968, 0.9717, 0.4229], ["H", "2i", 0.2031, -0.0083, 0.7652], ["H", "2i", 0.2489, 0.7957, 0.0576], ["H", "2i", 0.3049, 0.3383, 0.9868], ["H", "2i", 0.3176, 0.4402, 0.6516], ["H", "2i", 0.3355, 0.724, 0.6145], ["H", "2i", 0.3732, 0.7413, 0.4969], ["O", "2i", 0.1226, 0.1378, 0.2811], ["O", "2i", 0.2682, 0.0866, 0.6109], ["N", "2i", 0.0878, 0.2129, 0.0393], ["N", "2i", 0.3567, 0.2795, 0.2183], ["N", "2i", 0.4208, 0.7963, 0.2959], ["N", "2i", 0.4701, 0.0923, 0.8623], ["Cl", "2i", 0.0629, 0.6709, 0.1978], ["Cl", "2i", 0.3625, 0.5769, 0.85]], "relaxed_in": "r²SCAN+rVV10", "starting_structure": "a measured one from the Crystallography Open Database"}, "values": {"refractive_index_at_long_wavelengths": 1.82, "electronic_permittivity": 3.3, "refractive_index_at_589_nm": 1.88, "refractive_index_at_589_nm_by_polarisation": {"at 40° from b": 1.64, "at 43° from a": 1.98, "at 22° from c": 1.99}, "birefringence_at_long_wavelengths": 0.313, "birefringence_at_589_nm": 0.353, "abbe_number": 18, "onset_of_direct_absorption_at_1_per_μm_eV": 3.6, "onset_above_band_gap_eV": 0.0, "onset_of_direct_absorption_at_10_per_μm_eV": 4.24, "direct_absorption_at_589_nm_per_μm": 0, "efficiency_of_an_ideal_solar_cell_0.5_μm_thick_by_direct_absorption_percent": 0.9}, "ground_state": {"method": "r²SCAN+rVV10", "program": "dft", "energy_above_hull_meV_per_atom": 355, "magnetic_order": "none"}, "notes_on_the_results": {"notes": ["Every transition is moved up by 0.80 eV, which makes the least direct gap 3.60 eV, as in HSE06. That is also its band gap, to within 0.02 eV.", "The transition across r²SCAN+rVV10's least direct gap, at the zone-boundary point k = (0, 0.5, −0.5), is weak: its Kane energy 2|p|²/m is 0.16 eV, as a mean over polarisations. The first transition at that point whose mean Kane energy is 1 eV or more lies 0.88 eV higher.", "Some polarisation reaches 1 per μm at 3.60 eV, and at 3.85 eV all of them do, a spread of 0.25 eV. The first polarisation lies at 14° from a and the last at 33° from b, 87° apart.", "Up to 11 eV, the mean ε₂, smoothed by 0.1 eV, has peaks of 3.8 at 4.9 eV, 3.1 at 5.7 eV, 2.4 at 7.6 eV and 0.93 at 8.6 eV.", "The remaining notes are on the crystal's structure and ground state.", "Its volume ends 5% smaller than in the measured structure from which it began. The calculation leaves out thermal and zero-point expansion."]}, "run_times": {"this_property": ["HSE06 single point with band energies (66 atoms, 12 k-points, bands at 7 k-points): 54 s on 32 vCPUs (Intel Xeon).", "r²SCAN+rVV10 single point with independent-particle optics (66 atoms, 32 k-points, 16-point k-mesh for the optics, 283 bands, k·p interpolation between the k-points): 33 s on 16 vCPUs (AMD EPYC).", "r²SCAN+rVV10 single point with independent-particle optics (66 atoms, 32 k-points, 1 k-point for the optics, 95 empty bands): 28 s on 16 vCPUs (AMD EPYC).", "Together these used 45 vCPU-minutes."]}}